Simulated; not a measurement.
{"formula": "La2Ni3PtSb4", "space_group": "P-4m2", "property": "electric field gradients and quadrupole couplings", "method": {"name": "r²SCAN", "program": "our DFT code", "known_error": "These runs use's own PAW data, which differ from the ground state's."}, "notes": ["The gradients are for atoms at rest. Vzz is the tensor's principal value of largest size. A coupling is the size of eQVzz/h, for the isotope's tabulated quadrupole moment Q (Stone, IAEA, INDC(NDS)-0833, 2021). A site's number counts its element's sites in the structure's order.", "Spin–orbit coupling is left out, which can move the gradients at and beside Pt and Sb. In our tests it moved some heavy elements' by next to nothing, and Bi's in Bi₂Se₃ by over half.", "We haven't compared a gradient at Pt with measurement, so the known error doesn't cover it."], "caution": "Some of these results are doubtful; see the notes after them.", "structure": {"cell": {"a": 4.569, "c": 10.018}, "sites": [["La", "2g", 0, 0.5, 0.2436], ["Ni", "1a", 0, 0, 0], ["Ni", "2g", 0, 0.5, 0.6155], ["Pt", "1b", 0.5, 0.5, 0], ["Sb", "1c", 0.5, 0.5, 0.5], ["Sb", "1d", 0, 0, 0.5], ["Sb", "2g", 0, 0.5, 0.866]], "relaxed_in": "r²SCAN", "starting_structure": "a calculated one from the Alexandria database"}, "values": {"sites": {"La": {"Vzz_1e21_V_per_m2": 1.03, "asymmetry": 0.14, "isotope": "139La", "quadrupole_coupling_size_MHz": 5.15, "highest_NQR_line_MHz": 1.1}, "Ni1": {"Vzz_1e21_V_per_m2": null}, "Ni2": {"Vzz_1e21_V_per_m2": -0.33, "asymmetry": 0.75, "isotope": "61Ni", "quadrupole_coupling_size_MHz": 1.31, "highest_NQR_line_MHz": 0.714}, "Pt": {"Vzz_1e21_V_per_m2": -5.5, "asymmetry": 0.0, "Vzz_axis": "along c"}, "Sb1": {"Vzz_1e21_V_per_m2": -18.8, "asymmetry": 0.0, "isotope": "121Sb", "quadrupole_coupling_size_MHz": 247, "highest_NQR_line_MHz": 74.2}, "Sb2": {"Vzz_1e21_V_per_m2": -19.3, "asymmetry": 0.0, "isotope": "121Sb", "quadrupole_coupling_size_MHz": 253, "highest_NQR_line_MHz": 76.0}, "Sb3": {"Vzz_1e21_V_per_m2": 3.75, "asymmetry": 0.38, "isotope": "121Sb", "quadrupole_coupling_size_MHz": 49.3, "highest_NQR_line_MHz": 14.4}}}, "ground_state": {"method": "r²SCAN", "program": "our DFT code", "energy_above_hull_meV_per_atom": 25, "magnetic_order": "none"}, "notes_on_the_results": {"notes": ["In 10²¹ V/m², Vzz comes out as +0.07 (asymmetry 0.00) at Ni1. That isn't given as a value, since it changes much with the k-points.", "By Löwdin's projections in our DFT code, Pt's d orbitals hold 9.12 electrons, and dxy + dx²−y² − (dxz + dyz)/2 − dz² is +0.04, with z along the axis of Vzz. These counts move charge from anions to cations, so they compare only between sites with like neighbours, and to about 0.03 electron. A positive imbalance makes Vzz more positive, but uneven p orbitals, which aren't counted, often outweigh it.", "The gradient at Pt is what is left of large parts that cancel.", "The gradient at Ni2 is less sure than the known error says. In our repeats of gradients over 0.3 × 10²¹ V/m² that passed our other checks, our DFT code's and VASP's sizes differed by over a quarter at 17 of 48 sites of Ni, against 4% of the sites of most other elements.", "At La, Ni2, Sb1, Sb2 and Sb3, a coarser mesh of k-points may change the gradient by up to a quarter, or by 0.04 × 10²¹ V/m² where it is small."]}, "run_times": {"this_property": ["Our DFT code, r²SCAN single point with electric field gradients (10 atoms, 1,960 k-points): 3.2 min on 4 vCPUs (Intel Xeon).", "Our DFT code, r²SCAN single point with electric field gradients on a coarser k-mesh as a check (10 atoms, 968 k-points): 1.8 min on 4 vCPUs (Intel Xeon).", "Our DFT code, r²SCAN single point (10 atoms, 432 k-points): 53 s on 4 vCPUs (AMD EPYC).", "Together these used 24 vCPU-minutes."]}}